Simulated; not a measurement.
{"material": "amorphous Sn₆₄Ga₂₇Zn₉ oxide", "family": "amorphous oxide semiconductors", "design": {"base": "Sn", "second": "Zn", "second_percent": 9, "third": "Ga", "third_percent": 27, "fourth": null, "fourth_percent": 0}, "nominal_atomic_percent": {"Ga": 9.73, "O": 63.96, "Sn": 23.06, "Zn": 3.24}, "method": "The learned potential PET-MAD-S 1.6 cooled 6 melts of about 101 atoms (starting temperature 3300 to 3800 K) at 73 to 84 K/ps, with its pressure corrected to DFT's, to 45% of their starting temperature, and then to 300 K in a few ps. r²SCAN+rVV10 then relaxed each glass's atoms and volume at 0 K. Springs kept the hot anions from pairing. So fast a quench leaves more disorder than a real glass has, and the composition may really crystallise or unmix. VASP then calculated the cells in r²SCAN+rVV10 at one k-point, without spin. A cell counts as relaxed if no force is over 0.15 eV/Å. A learned potential proposes how the ions follow a strain or a field, and directions in which it slides are pinned. That can leave one cell's modulus a fifth too high. The moduli are Voigt's averages, an upper bound. Neighbours are counted within 1.32 times the cation's usual distance to its three nearest anions, and their means are over the cations. The mean bond length averages each kind of bond's median. The formation energy is from the elements' crystals and molecules, whose runs had their own cutoff and k-meshes, with no correction. The electrons' responses are plain r²SCAN's. ε∞ is from our DFT code, by perturbation theory on a 3×3×3 mesh, with the cells as VASP had relaxed them. The ions' part of κ is VASP's, with Born charges from a finite field at one k-point. The spectrum is VASP's, of independent electrons on a 3×3×3 mesh, with the empty bands raised by HSE06's shift. Tauc's line is fitted where α is 30,000 to 200,000 per cm, and no gap is given where it ends well below the cells' lowest transitions. The index is at 633 nm, from our DFT code's ε∞, with that spectrum's dispersion.", "check_against_measurements": {"summary": "Against measurements on dense films and bulk glasses of oxides and oxynitrides, this method's mean error, and its root-mean-square error in a change, were: density 1% low and 5% (45 cases); Young's modulus 18% low and 21% (29 cases); index 1% high and 3% (34 cases); dielectric constant κ 3% low and 37% (76 cases); Tauc gap 13% low and 23% (31 cases, and 1 with no value). Over amorphous materials of all sorts, they were 1% high and 2% for 50 bond lengths, and 1% high and 13% for 53 coordination numbers. No formation energy or thermal conductivity was compared. Those cases had ε∞ from VASP's finite field at one k-point, so the index and κ with our DFT code's ε∞ haven't been compared with measurements.", "properties": {"density": {"bar": "met", "least_change_taken_as_resolved": "12%"}, "Young's modulus": {"bar": "missed, with an error in a change of 21% (23% among films), against a bar of 11% and 64% for predicting no change", "least_change_taken_as_resolved": "26%"}, "refractive index": {"bar": "missed, with an error in a change of 4.1% among films, against a bar of 3.5% and 19% for predicting no change", "least_change_taken_as_resolved": "7%"}, "dielectric constant κ": {"bar": "missed, with an error in a change of 37% (45% among films), against a bar of 15% and 90% for predicting no change", "least_change_taken_as_resolved": "57%"}, "mean bond length": {"bar": "missed, with an error in a change of 2.7% among films, against a bar of 2% and 22% for predicting no change", "least_change_taken_as_resolved": "4%"}, "mean coordination number": {"bar": "missed, with an error in a change of 13% (15% among films), against a bar of 10% and 69% for predicting no change", "least_change_taken_as_resolved": "17%"}}}, "density_g_per_cm3": {"mean": 6.224, "standard_error": 0.044, "cells": 6}, "youngs_modulus_gpa": {"mean": 129.171, "standard_error": 2.558, "cells": 6}, "refractive_index": {"mean": 2.084, "standard_error": 0.007, "cells": 4}, "static_dielectric_constant": {"mean": 13.774, "standard_error": 0.447, "cells": 4}, "mean_coordination": {"mean": 5.466, "standard_error": 0.032, "cells": 6}, "mean_bond_length_angstrom": {"mean": 2.025, "standard_error": 0.002, "cells": 6}, "formation_energy_ev_per_atom": {"mean": -1.792, "standard_error": 0.007, "cells": 6}, "reuss_lower_bound_on_youngs_modulus_gpa": 122.527, "neighbours": {"Ga": {"O": {"number": 4.883, "median_distance_angstrom": 1.916}}, "O": {"Ga": {"number": 0.753, "median_distance_angstrom": 1.916}, "Sn": {"number": 2.09, "median_distance_angstrom": 2.062}, "Zn": {"number": 0.234, "median_distance_angstrom": 2.047}}, "Sn": {"O": {"number": 5.807, "median_distance_angstrom": 2.062}}, "Zn": {"O": {"number": 4.789, "median_distance_angstrom": 2.047}}}, "notes_on_the_results": {"remarks": ["HSE06's highest filled and lowest empty levels at Γ, which may be a defect's, lie 2.44, 2.35, 2.18, 2.47 eV apart in the cells. It puts the six levels on each side of the gap 1.16 eV further apart, on average, than r²SCAN does.", "No Tauc gap is given, since the fitted line ends below the cells' lowest transitions.", "The cells' own indices are 2.073, 2.105, 2.080, 2.077, and those cells' mean density is 6.192 g/cm³."]}, "run_times": ["melt and quench on the learned potential PET-MAD-S 1.6, 6 runs (100 to 103 atoms): 2,400 to 3,637 s each on 16 vCPUs (AMD EPYC, Intel Xeon).", "r²SCAN response to a field in our DFT code, 4 runs (100 to 102 atoms): 27 to 29 s each on one H100."]}